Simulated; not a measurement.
{"formula": "Ta2Ru3", "space_group": "I4/mmm", "property": "orbital make-up of the electronic states", "method": {"name": "r²SCAN, with Löwdin's projections of the states", "program": "our DFT code", "known_error": "In our tests on 61 crystals, our DFT code and VASP agreed within 0.05 eV on a centre and 1 point on a share nine times in ten, but another choice of orbitals often changes a share by 10 to 60% of itself, and typically moves a centre by 0.1 eV, or by 0.3 for an early metal's d and 0.7 for a metal's p."}, "notes": ["Our DFT code projects the states on free atoms' orbitals, made orthogonal by Löwdin's method, and our own script averages over energy, so counts and shares are approximate.", "A shell's centre is the mean energy of the middle 80% of its filled states, over all its element's atoms, and its marks are the means around their 10% and 90% points. Its count includes its share of the bonds, so a formally empty shell has one too.", "Energies are from the Fermi level, and states are counted down to −12 eV, or −17 for Ta 5d. A shell may have gaps between its marks, so its centre is a mean and needn't be a level. Weight in a distant band can pull a mark far out, and the centre too.", "Densities of states are of both spins, and are converged to about 5%, except beside narrow peaks and in dips. Those at the Fermi level are averaged over about 0.1 eV, so beside a steep edge they take in its tail.", "The rest of the states lies in shells that aren't named, such as most elements' outer s, or in no orbital, as between the atoms. Most metals' empty p shells aren't projected on, so their neighbours' counts and shares take in part of that weight.", "These states are calculated without spin–orbit coupling, which would split Ta 5d."], "caution": "The crystal's structure or ground state is in some doubt; see the notes after the results.", "values": {"filled_shells": {"Ta 5d": {"electrons_per_atom": 3.7, "centre_eV": -3.56, "lower_mark_eV": -5.4, "upper_mark_eV": -1.3}, "Ru 4d": {"electrons_per_atom": 7.3, "centre_eV": -3.09, "lower_mark_eV": -5.1, "upper_mark_eV": -1.0}}, "states_at_the_fermi_level_per_eV_per_atom": 0.51, "mean_states_per_eV_per_atom_in_ranges_from_the_fermi_level": {"−1.5 to 0 eV": 0.72, "−0.3 to 0 eV": 0.46, "0 to 0.3 eV": 0.55, "0 to 1.5 eV": 0.97}, "shares_at_the_fermi_level_percent": {"Ru 4d": 68, "Ta 5d": 22, "the rest": 10}, "states_at_the_fermi_level_per_eV_per_atom_of_its_element": {"Ta 5d": 0.28, "Ru 4d": 0.58}}, "structure": {"cell": {"a": 3.165, "c": 15.589}, "sites": [["Ta", "4e", 0, 0, 0.3941], ["Ru", "2a", 0, 0, 0], ["Ru", "4e", 0, 0, 0.1893]], "relaxed_in": "r²SCAN", "starting_structure": "a calculated one, made by putting other elements into a structure from the Materials Project or the Crystallography Open Database and relaxing it with the learned potential PET-OMat"}, "ground_state": {"method": "r²SCAN", "program": "our DFT code", "energy_above_hull_meV_per_atom": 103, "magnetic_order": "ferromagnetic", "kind_of_order_is_decided_in_this_method": false}, "notes_on_the_results": {"notes": ["Within 1.5 eV of the Fermi level the density of states, per eV and atom and averaged over about 0.1 eV, is highest (1.44) at +0.80 eV. Within 1.5 eV of the Fermi level it is lowest (0.41) at −0.30 eV.", "The remaining notes are on the crystal's structure and ground state.", "The magnetic order is undecided, since the lowest states are too close to rank with confidence. DFT often gives a metal weak moments that the real one lacks, so this one's may not be real."]}, "run_times": {"this_property": ["Our DFT code, r²SCAN single point with density of states, 2 runs (5 atoms, 21×21×21 k-mesh for the density of states, spin-polarised): 32 s (11×11×11 k-mesh) and 75 s (17×17×17 k-mesh) on 16 vCPUs (AMD EPYC)."]}}